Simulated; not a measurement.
{"formula": "ZrAu4Zn3", "space_group": "R-3m", "property": "Bader charges", "method": {"name": "r²SCAN, with Bader's analysis of the density", "program": "our DFT code", "known_error": "In our tests on over 100 crystals, our DFT code's and VASP's mean charges of an element differed by 0.01 e in the median, and by about 0.3 e at most, in perchlorates, where our DFT code's match a calculation with all the electrons."}, "notes": ["Sites are numbered by element in the order of the structure's list, and are given only where an element's atoms differ by 0.05 e or more.", "A Bader charge is not an oxidation state: in a salt it's usually smaller, and in an alloy it also counts how the atoms share the space.", "Our own script averages the atoms' charges, and gives any maximum of the density on a bond between two like atoms of a non-metal or metalloid to those atoms.", "Electrons between the atoms, as in an electride, count as an atom's unless the density has a maximum there.", "The values leave out spin–orbit coupling."], "structure": {"cell": {"a": 4.406, "c": 24.207}, "sites": [["Zr", "3a", 0, 0, 0], ["Au", "6c", 0, 0, 0.1279], ["Au", "6c", 0, 0, 0.3888], ["Zn", "3b", 0, 0, 0.5], ["Zn", "6c", 0, 0, 0.2484]], "relaxed_in": "r²SCAN", "starting_structure": "a calculated one from the Alexandria database"}, "values": {"mean_charges_e": {"Zr": 1.82, "Au": -0.86, "Zn": 0.53}, "charges_of_unlike_sites_e": {"Au1": -0.65, "Au2": -1.06, "Zn1": 0.62, "Zn2": 0.49}, "mean_basin_volumes_Å3": {"Zr": 13.8, "Au": 21.5, "Zn": 12.0}}, "ground_state": {"method": "r²SCAN", "program": "our DFT code", "energy_above_hull_meV_per_atom": 35, "magnetic_order": "none"}, "run_times": {"this_property": ["Our DFT code, r²SCAN single point with Bader charges (8 atoms, 722 k-points): 18 s on 4 vCPUs (AMD EPYC)."]}}